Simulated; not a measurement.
{"formula": "CsWSbO6", "space_group": "Ima2", "property": "relaxed structure and formation energy", "method": {"name": "r²SCAN", "program": "our DFT code", "known_error": "On oxides and halides in our tests, it missed measured formation enthalpies by 0.07 eV per atom and volumes by 1% on average. Its competing phases and elements may have used any of our builds. Put on one zero, their energies agreed within 0.13 meV per atom in nine of ten, but about one magnetic run in fifty ended in another state."}, "notes": ["The values with spin–orbit coupling rest on a further run, with no atom moved. All the others leave it out. In our tests on six compounds, our DFT code and VASP differed by 0.01 eV per atom on average in the coupling's effect on the formation energy.", "The hull is built from a list of measured and predicted phases of these elements, in the same method. Most of those were relaxed by a learned potential and then loosely by DFT, which in a few left the potential's cell as it was.", "In our tests the cohesive energies of 22 transition metals missed by 0.4 eV per atom on average, and a compound carries its elements' errors in proportion.", "A label such as O1 counts that element's sites, in the structure's order.", "The formation energy is relative to bcc Cs, bcc W, rhombohedral Sb and O₂ molecules.", "The relaxed crystal is itself among the listed phases, one from the Materials Project.", "In a wide-gap oxide of Ti, V, Nb, Ta, Mo or W, the gap in r²SCAN is typically 0 to 15% below the measured edge of absorption, by our tests."], "structure": {"cell": {"a": 7.213, "b": 10.262, "c": 7.44}, "sites": [["Cs", "4b", 0.25, 0.1276, 0], ["W", "4b", 0.25, 0.7418, 0.2639], ["Sb", "4a", 0, 0, 0.4866], ["O", "4b", 0.25, 0.0733, 0.4859], ["O", "4b", 0.25, 0.6862, 0.4914], ["O", "8c", 0.0644, 0.6272, 0.1773], ["O", "8c", 0.0642, 0.6293, 0.7988]], "relaxed_in": "r²SCAN", "before_relaxation": {"source": "a calculated one from the Materials Project", "space_group": "Ima2", "cell": {"a": 7.328, "b": 10.512, "c": 7.444}, "sites": [["Cs", "4b", 0.25, 0.1321, 0], ["W", "4b", 0.25, 0.7498, 0.2369], ["Sb", "4a", 0, 0, 0.4862], ["O", "4b", 0.25, 0.0734, 0.4841], ["O", "4b", 0.25, 0.6918, 0.4859], ["O", "8c", 0.0616, 0.6276, 0.1773], ["O", "8c", 0.0626, 0.627, 0.7941]]}}, "values": {"formation_energy_eV_per_atom": -2.108, "energy_above_hull_meV_per_atom": 0, "cohesive_energy_eV_per_atom": 5.25, "band_gap_eV": 3.36, "gap_is_direct": false, "least_direct_gap_eV": 3.58, "density_g_per_cm3": 6.45, "volume_Å3_per_atom": 15.3, "magnetic_order": "none", "formation_energy_with_spin_orbit_eV_per_atom": -2.097, "band_gap_with_spin_orbit_eV": 3.34, "least_direct_gap_with_spin_orbit_eV": 3.44, "dimensions_of_bonding": 3, "is_polar": true, "nearest_neighbours_Å": {"W–O": 1.79, "Sb–O": 1.95, "Cs–O": 3.07}, "neighbours": {"Cs": "18 O at 3.07 to 3.87 Å", "W": "6 O (5 at 1.79 to 1.90 and 1 at 2.16 Å) [WO₆ octahedron, uneven bonds, angles 84 to 97°]", "Sb": "6 O (2 at 1.95 and 4 at 1.98 Å) [SbO₆ octahedron]", "O1": "2 Sb at 1.95 Å (135° apart) and 2 Cs at 3.07 and 3.66 Å", "O2": "2 W at 1.79 and 2.16 Å (141° apart) and 3 Cs (1 at 3.22 and 2 at 3.66 Å)", "O3": "1 W at 1.89 Å, 1 Sb at 1.98 Å (W–O–Sb 145°) and 2 Cs at 3.30 and 3.64 Å", "O4": "1 W at 1.90 Å, 1 Sb at 1.98 Å (W–O–Sb 137°) and 1 Cs at 3.17 Å"}, "shortest_distances_of_other_pairs_Å": {"Sb–Sb": 3.61, "W–Sb": 3.61, "W–W": 3.72}, "lowest_mixture_of_other_formulas": [{"formula": "Cs6W11O36", "space_group": "R-3c", "share_of_atoms": 0.491, "formation_energy_eV_per_atom": -2.405}, {"formula": "Cs2Sb4O11", "space_group": "C2/m", "share_of_atoms": 0.472, "formation_energy_eV_per_atom": -1.69}, {"formula": "WO3", "space_group": "Pbcn", "share_of_atoms": 0.037, "formation_energy_eV_per_atom": -2.313, "structure_is_from": "the Materials Project"}], "energy_above_that_mixture_meV_per_atom": -44}, "notes_on_the_results": {"notes": ["DFT reaches this structure both by itself and after a learned potential has taken the relaxation's first steps. No distortion of lower symmetry was looked for, except any that an order of spins or orbitals brings, so the crystal may be unstable against one.", "Through its 6 O, W shares corners with 2 W (W–O–W 141°) and 4 Sb. Through its 6 O, Sb shares corners with 4 W and 2 Sb (Sb–O–Sb 135°). That count leaves out Cs.", "Another structure of this formula, one from the Materials Project in space group Imma, lies 6 meV per atom above the crystal.", "No moments survive from a start with parallel spins.", "The band gap is indirect, from a point near k = (0.58, 0, 0) to Γ. The least direct gap lies at a point near k = (0.5, 0, 0). Here k is in the reciprocal axes of the conventional cell."]}, "run_times": {"relaxation_and_ground_state": ["The learned potential PET-MAD, first guess at the structure, which DFT may not use (18 atoms): 15 s on 4 vCPUs (AMD EPYC).", "Our DFT code, r²SCAN single point, 3 runs (18 atoms): from 8 s (3×3×3 k-mesh) to 60 s (45 k-points, spin-polarised) on 4 vCPUs (Intel Xeon), summing to 93 s.", "Our DFT code, r²SCAN relaxation, 3 runs (18 atoms): from 8 s (45 k-points, 7 steps) to 16 s (5×5×5 k-mesh, 2 steps) on 16 vCPUs, summing to 38 s.", "Our DFT code, r²SCAN relaxation (18 atoms, 3×3×3 k-mesh, 8 steps): 59 s on 4 vCPUs (Intel Xeon).", "Our DFT code, r²SCAN single point with band energies (18 atoms, 45 k-points, bands at 55 k-points): 8 s on 16 vCPUs (AMD EPYC).", "Our DFT code, r²SCAN single point with band energies (18 atoms, 45 k-points, bands at 18 k-points): 16 s on 4 vCPUs (Intel Xeon).", "Our DFT code, r²SCAN+SOC single point with band energies (18 atoms, 3×3×3 k-mesh, bands at 12 k-points): 20 s on 16 vCPUs (Intel Xeon).", "Together these used 30 vCPU-minutes."]}}